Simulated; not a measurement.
{"formula": "BaAl2Si2O8", "space_group": "C2/c", "property": "orbital make-up of the electronic states", "method": {"name": "r²SCAN, with Löwdin's projections of the states", "program": "our DFT code", "known_error": "In our tests on 61 crystals, our DFT code and VASP agreed within 0.05 eV on a centre and 1 point on a share nine times in ten, but another choice of orbitals often changes a share by 10 to 60% of itself, and typically moves a centre by 0.1 eV, or by 0.3 for an early metal's d and 0.7 for a metal's p."}, "notes": ["Our DFT code projects the states on free atoms' orbitals, made orthogonal by Löwdin's method, and our own script averages over energy, so counts and shares are approximate.", "A shell's centre is the mean energy of the middle 80% of its filled states, over all its element's atoms, and its marks are the means around their 10% and 90% points. Its count includes its share of the bonds, so a formally empty shell has one too.", "What a shell has below the lowest energy that is counted, as in the 2s bands of N, O and F, is left out, so its count can be short.", "Energies are from the valence-band top, and states are counted down to −12 eV, or −17 for Ba 5p. A shell may have gaps between its marks, so its centre is a mean and needn't be a level. Weight in a distant band can pull a mark far out, and the centre too.", "The shares of the highest filled and the lowest empty state are means over any states that are degenerate with them. Those within 0.3 eV can differ, since a flatter band nearby can outweigh that state.", "The empty d shell of Ba is projected on for the shares, and not for the counts.", "The d shell of Ba is wide enough to take in part of the neighbours' states, so its weight in the filled states can be too high.", "These states are calculated without spin–orbit coupling, which would split Ba 5p.", "The remaining notes are on the crystal's structure and ground state.", "The gap in r²SCAN is typically 20 to 30% too narrow, by our tests."], "caution": "Some of these results are doubtful; see the notes after them.", "structure": {"cell": {"a": 13.31, "b": 13.079, "c": 8.657, "beta": 100.89}, "sites": [["Ba", "8f", 0.1856, 0.25, 0.2173], ["Al", "8f", 0.0768, 0.1273, 0.534], ["Al", "8f", 0.1332, 0.4331, 0.8907], ["Si", "8f", 0.0763, 0.3648, 0.5251], ["Si", "8f", 0.1416, 0.0688, 0.9019], ["O", "8f", 0.0467, 0.3712, 0.9891], ["O", "8f", 0.0557, 0.1192, 0.9897], ["O", "8f", 0.1069, 0.25, 0.4762], ["O", "8f", 0.1175, 0.4356, 0.3967], ["O", "8f", 0.1309, 0.054, 0.402], ["O", "8f", 0.1353, 0.3863, 0.7033], ["O", "8f", 0.1395, 0.1137, 0.7275], ["O", "8f", 0.2496, 0.1123, 0.0028]], "relaxed_in": "r²SCAN", "starting_structure": "a calculated one from the Materials Project"}, "values": {"filled_shells": {"Ba 5p": {"electrons_per_atom": 5.9, "centre_eV": -10.17, "lower_mark_eV": -10.2, "upper_mark_eV": -9.5}, "Al 3p": {"electrons_per_atom": 0.7, "centre_eV": -3.32, "lower_mark_eV": -5.7, "upper_mark_eV": -1.2}, "Si 3p": {"electrons_per_atom": 0.9, "centre_eV": -3.77, "lower_mark_eV": -5.2, "upper_mark_eV": -1.8}, "O 2p": {"electrons_per_atom": 5.2, "centre_eV": -2.21, "lower_mark_eV": -5.3, "upper_mark_eV": -0.4}}, "shares_within_0.3_eV_of_the_valence_band_top_percent": {"O 2p": 98, "Ba 5d": 1, "the rest": 1}, "shares_within_0.3_eV_of_the_conduction_band_bottom_percent": {"Ba 5d": 3, "Al 3p": 3, "O 2p": 2, "Si 3p": 1, "the rest": 91}, "shares_of_the_highest_filled_state_percent": {"O 2p": 98, "the rest": 1}, "shares_of_the_lowest_empty_state_percent": {"Ba 5d": 3, "Al 3p": 1, "O 2p": 1, "Si 3p": 1, "the rest": 95}}, "ground_state": {"method": "r²SCAN", "program": "our DFT code", "energy_above_hull_meV_per_atom": 0, "magnetic_order": "none"}, "notes_on_the_results": {"notes": ["The highest energy at which Ba 5p holds most of the states is −10.06 eV, and the next band begins 2.65 eV above that.", "The rest of the states lies in shells that aren't named, such as most elements' outer s, or in no orbital, as between the atoms. At the conduction-band bottom it is so large that the named shells are a poor description. Most metals' empty p shells aren't projected on, so their neighbours' counts and shares take in part of that weight."]}, "run_times": {"this_property": ["Our DFT code, r²SCAN single point with density of states, 2 runs (52 atoms, 3×3×3 k-mesh, 252-point k-mesh for the density of states): 1.7 to 1.9 min each on 16 vCPUs (AMD EPYC).", "Of these, the runs added for the analysis of the shells (methods run: r²SCAN) used 27 vCPU-minutes.", "Of these, the runs added for the analysis of the band edges (methods run: r²SCAN) used 30 vCPU-minutes.", "A calculation may also rest on runs that weren't added for it."]}}